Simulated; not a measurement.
{"formula": "K4CdAs2", "space_group": "R-3m", "property": "lattice thermal conductivity", "of": {"temperature_K": 600}, "method": {"name": "the phonons' Boltzmann equation with three-phonon, four-phonon and isotope scattering, and wave-like tunnelling between branches, on forces from r²SCAN+rVV10", "program": "The DFT code, phono3py 4.13 and FourPhonon 1.3, with our own scripts for the force constants", "known_error": "In our tests near 300 K, some in PBEsol, crystals that were too anharmonic for this method or had imaginary modes came out at 0.3 to 4 times the measured value."}, "notes": ["An element's sites are numbered in the order in which the structure lists them.", "Wavevectors q are in the reciprocal axes of the conventional cell."], "caution": "Some of these results are doubtful; see the notes after them.", "structure": {"cell": {"a": 5.74, "c": 27.667}, "sites": [["K", "6c", 0, 0, 0.208], ["K", "6c", 0, 0, 0.391], ["Cd", "3a", 0, 0, 0], ["As", "6c", 0, 0, 0.0895]], "relaxed_in": "r²SCAN+rVV10", "starting_structure": "a measured one from the Crystallography Open Database"}, "values": {"conductivity_W_per_m_K": null}, "ground_state": {"method": "r²SCAN+rVV10", "program": "dft", "energy_above_hull_meV_per_atom": 0, "magnetic_order": "none"}, "notes_on_the_results": {"notes": ["The conductivity isn't settled, since in displacements as large as thermal motion's at 600 K the cubic forces are 38.5% of the harmonic ones, and we trust force constants of the lattice at rest only up to 30%. The fitted force constants give no imaginary phonon.", "Its phonons' widths are on average 8.6% of their frequencies, where we trust this perturbation theory only up to 8%. The solution itself came to 0.65 W/(m K), as a mean over directions. That and the figures below may be far off, and count as no values. In our tests, crystals that were too anharmonic mostly came out at 0.4 to 0.9 times their measured conductivities, but CuI at 4 times. The force constants were fitted to the forces in 114 randomly displaced supercells, with Born charges found by perturbation theory with r²SCAN.", "By direction, the solution came to 0.67 W/(m K) in the plane of a and b, and 0.60 along c.", "The heat capacity is 1.09 MJ/(m³ K). In displacements as large as classical thermal motion's, the cubic forces are 39% of the harmonic ones. The strongest bonds set that figure, which says little of a loosely held atom. Over all the modes, most of which carry little heat, the phonons' widths are on average 8.6% of their frequencies. Four-phonon collisions make 18% of the scattering of those that carry the heat.", "Half of the heat is carried by phonons below 30 cm⁻¹, and nine tenths below 76, in a spectrum that reaches 276 and whose widest gap runs from 207 to 260. Half is carried by free paths of over 8.8 nm, in modes that hold 1.2% of the heat capacity. Half is carried by phonons that are faster than 1.8 km/s, and half by those that live longer than 4.7 ps. These medians follow whichever modes still carry the heat, so more scattering can raise them.", "By frequency, in steps of 10 cm⁻¹ from zero, the shares of the heat are 3, 29, 17, 20, 11, 4, 3, 3, 2 and 2%, with 5% above 100. By branch, counted from the lowest at each wavevector, the first 6 carry 28, 25, 23, 5, 4 and 4%, and the other 15 together 11%.", "These are the 8 modes with the largest shares of the heat on this mesh of 1,521 wavevectors, each with its number of equivalent wavevectors, its frequency, speed and lifetime, and their joint share: branch 3 at q = (1/13, 0, 0), ×6, 17 cm⁻¹, 3.3 km/s, 18 ps, 4.5%; branch 2 at q = (1/13, 0, 0), ×6, 10 cm⁻¹, 1.9 km/s, 40 ps, 3.5%; branch 3 at q = (0, 1/13, 1/3), ×6, 21 cm⁻¹, 3.1 km/s, 15 ps, 2.9%; branch 3 at q = (0, 0, 1/3), ×2, 16 cm⁻¹, 3.8 km/s, 24 ps, 2.2%; branch 3 at q = (1/13, 0, 1/3), ×6, 20 cm⁻¹, 3.0 km/s, 12 ps, 2.1%; branch 1 at q = (1/13, 0, 0), ×6, 7 cm⁻¹, 1.4 km/s, 43 ps, 1.9%; branch 1 at q = (1/13, 0, 1/3), ×6, 12 cm⁻¹, 1.9 km/s, 27 ps, 1.9%; branch 2 at q = (1/13, 0, 1/3), ×6, 14 cm⁻¹, 2.2 km/s, 18 ps, 1.6%. The modes nearest Γ also stand for the longer waves that the mesh misses, so their shares, and those of the lowest frequencies, depend on the mesh. The four-phonon rates are sampled at random, so the lifetime and share of a mode that is scattered mostly that way can be far off.", "It would be 19% higher without four-phonon scattering, the same with one isotope of each element, and 1% lower by relaxation times, which treat every collision as resisting the flow. Tunnelling between modes gives 21% of it, or 0.14 W/(m K), which is left out of the shares of the heat above. Our own correction for the longest sound waves, which phono3py's mesh samples poorly, gives 8% of the conductivity. In grains of 100 nm, whose walls scatter every phonon, it is 0.56 W/(m K), or 86% as much. That includes 0.14 W/(m K) of tunnelling, which was calculated again with the walls' scattering added to the modes' widths. Of the heat in those grains, tunnelling aside, half is carried below 33 cm⁻¹ and nine tenths below 82, and the lowest three branches carry 72%. With tunnelling, the conductivity within such a grain is 0.59 W/(m K) along a, 0.59 along b and 0.51 along c. Tunnelling isn't calculated again for the mean values without four-phonon scattering and with one isotope of each element, but is held at 0.14 W/(m K).", "By the fitted force constants, the lowest optical mode at Γ is 38 cm⁻¹, moving the atoms mostly perpendicular to c, with 65% of its kinetic energy on As and 35% on K (18% on K2 and 17% on K1); and the lowest mode of the waves that double the cell, at q = (0, 0, 3/2), is 22 cm⁻¹, moving the atoms mostly perpendicular to c, with 57% of its kinetic energy on As and 43% on K (27% on K1 and 16% on K2). Under 40 cm⁻¹ the fit can be off by tens of cm⁻¹, and can hide a weak instability. A mode can be low because its atoms are heavy, so these shares needn't show which atom is held most loosely.", "At 600 K its phonons are strongly damped. Heat then also shifts their frequencies, which is left out, and can change the value by a third or more.", "A separate calculation of its harmonic spectrum, by frozen waves, found no imaginary mode at its own wavevectors.", "The remaining notes are on the crystal's structure and ground state.", "At its size, the gap in r²SCAN+rVV10 is typically 20 to 40% too narrow, by our tests, and can be under half the real one."]}, "run_times": {"this_property": ["Drawing of randomly displaced supercells: 1 s on 4 vCPUs (AMD EPYC).", "r²SCAN+rVV10 single point, 84 runs: from 7 s (28 atoms, 2×2×2 k-mesh) to 27 s (21 atoms, 3×3×3 k-mesh) on 16 vCPUs, summing to 17 min.", "r²SCAN+rVV10 single point, 34 runs: from 17 s (21 atoms, 2×2×2 k-mesh) to 33 s (28 atoms, 6 k-points) on 4 vCPUs (AMD EPYC), summing to 14 min.", "r²SCAN DFPT permittivity and Born charges with their ground state (7 atoms, 108 k-points, further k-points of its own for the field's response): 26 s on 16 vCPUs (AMD EPYC).", "phono3py and FourPhonon, phonon Boltzmann transport with three-phonon scattering and randomly sampled four-phonon processes, after a fit of force constants to given forces (7 atoms, 1,521 three-phonon q-points): 3.8 min on 16 vCPUs (Intel Xeon).", "Together these used 6.5 vCPU-hours."]}}